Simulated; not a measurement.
{"formula": "Sc2Ni12P7", "space_group": "P-6", "property": "Bader charges", "method": {"name": "r²SCAN, with Bader's analysis of the density", "program": "our DFT code", "known_error": "In our tests on over 100 crystals, our DFT code's and VASP's mean charges of an element differed by 0.01 e in the median, and by about 0.3 e at most, in perchlorates, where our DFT code's match a calculation with all the electrons."}, "notes": ["Sites are numbered by element in the order of the structure's list, and are given only where an element's atoms differ by 0.05 e or more.", "A Bader charge is not an oxidation state: in a salt it's usually smaller, and in an alloy it also counts how the atoms share the space.", "Our own script averages the atoms' charges, and gives any maximum of the density on a bond between two like atoms of a non-metal or metalloid to those atoms.", "Electrons between the atoms, as in an electride, count as an atom's unless the density has a maximum there."], "structure": {"cell": {"a": 8.92, "c": 3.574}, "sites": [["Sc", "1a", 0, 0, 0], ["Sc", "1d", "1/3", "2/3", 0.5], ["Ni", "3j", 0.1021, 0.3965, 0], ["Ni", "3j", 0.3908, 0.2122, 0], ["Ni", "3k", 0.0498, 0.7677, 0.5], ["Ni", "3k", 0.5411, 0.1138, 0.5], ["P", "1e", "2/3", "1/3", 0], ["P", "3j", 0.0793, 0.6281, 0], ["P", "3k", 0.2557, 0.0399, 0.5]], "relaxed_in": "r²SCAN", "starting_structure": "a measured one from the Crystallography Open Database"}, "values": {"mean_charges_e": {"Sc": 1.62, "Ni": 0.1, "P": -0.64}, "charges_of_unlike_sites_e": {"Ni1": 0.01, "Ni2": 0.08, "Ni3": 0.01, "Ni4": 0.32, "P1": -0.38, "P2": -0.67, "P3": -0.7}, "mean_basin_volumes_Å3": {"Sc": 10.3, "Ni": 10.4, "P": 14.4}}, "ground_state": {"method": "r²SCAN", "program": "our DFT code", "energy_above_hull_meV_per_atom": 0, "magnetic_order": "none"}, "run_times": {"this_property": ["Our DFT code, r²SCAN single point with Bader charges (21 atoms, 504 k-points): 29 s on 16 vCPUs (AMD EPYC)."]}}